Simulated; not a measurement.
{"material": "Ti₂Cu₃ on c-BN(001)", "family": "contacts to nitride semiconductors", "design": {"semiconductor": "c-BN", "face": "(001)", "contact": "Ti2Cu3"}, "name": "Ti₂Cu₃ on c-BN(001)", "semiconductor": "c-BN", "semiconductor_face": "(001)", "contact": "Ti2Cu3", "contact_structure": "relaxed from COD 1525232", "contact_space_group": "P4/nmm", "spin": "none, so any magnetic order is left out", "terminating_element": null, "segregated_element": null, "method": "Periodic cells of alternating semiconductor and contact, each with two interfaces and its own orientation of the contact, which takes the strain. The learned potential PET-MAD chose each cell's endings and arrangement. Our DFT code then relaxed all but the semiconductor's middle in r²SCAN (PAW, 480 eV). A barrier joins r²SCAN's Fermi level to the bulk's HSE06 band edges through the electrostatic potential in that middle, with spin–orbit coupling in the valence edge. It and the interface energy are means of the cell's two interfaces. The interface energy is against the bulk semiconductor and the strained contact, whose strain energy is the learned potential's, at the chemical potentials given, which are in the middle of any range that is left free, and against the pure element for any added atoms. That with no reservoir has each cell at the potentials that favour it least, of those that the two crystals allow. A relaxation has settled once its forces are under 0.12 eV/Å and the next step promises under 0.03 eV, or once they are under 0.35 eV/Å and two steps have gained under 0.03 eV.", "check_against_measurements": {"summary": "This method failed its comparison with measurements on such contacts. Against published electron barriers of 13 contacts on GaN and AlN, it was 1.16 eV off (root mean square), though studies of n-type and p-type layers differ by more than that among themselves. Within one study, the difference between two contacts was 1.00 eV off, which is worse than the 0.42 eV of predicting none. AlGaN₂, BN, most compounds and interface energies are unchecked. That comparison came before the search was made to favour stoichiometric faces, and a rerun of most of its cases was still worse than predicting none. The calculated gaps of GaN and AlN are 3.15 and 5.61 eV, against a measured 3.43 (Liu et al., MRS Proceedings) and 6.02 (Physical Review B 82, 075208, 2010). So these values are this method's, and aren't known to be a real contact's.", "properties": {}}, "notes": ["with one cell, the barrier is that of the arrangement found, and another search could give a different one", "every interface is clean and at 0 K; the search lets the outer 3 to 4 Å of each crystal mix, which for a reactive metal can take up most or all of the contact, as that may be only 11 Å thick", "the search is short and can miss the lowest arrangement, and the barriers have no image lowering or band bending", "the k-mesh is shifted to leave out the zone's centre, so states at a band's very edge aren't sampled; a negative barrier means that the Fermi level lies in the band, and its size is rough", "VASP supplied the band edges' small steps from the k-mesh to the true extrema, and the spin–orbit shift", "in choosing the cells, any more or less N than a stoichiometric face has was priced at whichever end of the semiconductor's range of chemical potentials favours it least"], "electron_barrier_eV": 2.91, "hole_barrier_eV": 2.87, "hse06_band_gap_eV": 5.78, "interface_energy_J_per_m2": 2.99, "interface_energy_with_no_reservoir_J_per_m2": 3.12, "values_are": "means over the cells", "cells_without_a_result": 0, "barrier_standard_error_eV": 0.27, "barrier_standard_error_is": "from the 0.27 eV by which such a contact's cells usually scatter", "chemical_potentials_against_the_elements_eV": {"B": -1.32, "N": -1.32, "Ti": -0.16, "Cu": -0.11}, "cells": [{"contact_face": "(001)", "contact_strains_percent": [3.5, 3.5], "area_angstrom2": 52.2, "formula": "B74Cu30N74Ti25", "electron_barrier_eV": 2.91, "hole_barrier_eV": 2.87, "interface_energy_J_per_m2": 2.99, "rough_electron_barriers_at_the_semiconductors_upper_and_lower_faces_from_the_field_in_its_middle_eV": [2.71, 3.12], "k_mesh": [4, 4, 1], "largest_force_eV_per_angstrom": 0.241, "relaxation_settled": true, "thickest_mixed_layer_angstrom": 0.0, "contact_atoms": 55, "contact_atoms_over_3.6_angstrom_from_the_semiconductors": 35, "structure_from_the_learned_potential": {"lattice_angstrom": [[5.11, 5.11, 0.0], [-5.11, 5.11, 0.0], [-1.398, -3.097, 32.492]], "species": ["Cu", "Cu", "Cu", "Cu", "Cu", "Cu", "Cu", "Cu", "Cu", "Cu", "Ti", "Ti", "Ti", "Ti", "Ti", "B", "N", "N", "N", "N", "N", "B", "B", "B", "B", "B", "B", "B", "B", "N", "N", "N", "N", "N", "N", "N", "N", "B", "B", "B", "B", "B", "B", "B", "B", "N", "N", "N", "N", "N", "N", "N", "N", "B", "B", "B", "B", "B", "B", "B", "B", "N", "N", "N", "N", "N", "N", "N", "N", "B", "B", "B", "B", "B", "B", "B", "B", "N", "N", "N", "N", "N", "N", "N", "N", "B", "B", "B", "B", "B", "B", "B", "B", "N", "N", "N", "N", "N", "N", "N", "N", "B", "B", "B", "B", "B", "B", "B", "B", "N", "N", "N", "N", "N", "N", "N", "N", "B", "B", "B", "B", "B", "B", "B", "B", "N", "N", "N", "N", "N", "N", "N", "N", "B", "B", "B", "B", "B", "B", "B", "B", "N", "N", "N", "N", "N", "N", "N", "N", "B", "B", "B", "B", "B", "B", "B", "B", "N", "N", "N", "N", "B", "N", "Ti", "Ti", "Ti", "Ti", "Ti", "Cu", "Cu", "Cu", "Cu", "Cu", "Cu", "Cu", "Cu", "Cu", "Cu", "Ti", "Ti", "Ti", "Ti", "Ti", "Cu", "Cu", "Cu", "Cu", "Cu", "Cu", "Cu", "Cu", "Cu", "Cu", "Ti", "Ti", "Ti", "Ti", "Ti", "Ti", "Ti", "Ti", "Ti", "Ti"], "cartesian_positions_angstrom": [[4.065, 4.674, -12.168], [0.076, 2.646, -12.136], [-2.054, 6.762, -12.136], [1.101, 5.845, -12.128], [-2.931, 3.71, -12.118], [0.016, 7.868, -10.936], [-0.754, 4.787, -10.927], [3.137, 6.621, -10.923], [2.071, 3.855, -10.912], [-4.293, 5.568, -10.839], [-2.158, 6.815, -9.571], [-2.938, 3.609, -9.55], [0.011, 2.673, -9.51], [1.179, 5.758, -9.26], [3.962, 4.66, -9.195], [-0.78, 5.015, -8.812], [-2.252, 5.136, -8.459], [1.3, 7.583, -8.152], [-1.298, 7.844, -8.134], [1.3, 2.52, -8.119], [-1.274, 2.491, -8.119], [0.003, 7.69, -7.312], [2.57, 7.616, -7.263], [2.544, 2.614, -7.255], [0.015, 2.525, -7.226], [0.103, 5.118, -7.22], [2.762, 5.118, -7.204], [4.736, 5.097, -7.109], [-2.522, 5.123, -7.065], [-0.007, 6.381, -6.363], [0.022, 3.85, -6.35], [-2.56, 3.845, -6.331], [0.002, 8.947, -6.323], [-2.566, 6.386, -6.318], [2.551, 3.845, -6.305], [2.572, 6.385, -6.304], [-0.015, 1.26, -6.314], [1.279, 6.384, -5.418], [-1.261, 3.843, -5.403], [-1.265, 6.383, -5.402], [1.262, 8.946, -5.404], [1.287, 3.849, -5.402], [-3.848, 6.381, -5.4], [-1.283, 8.929, -5.393], [3.826, 6.398, -5.382], [-1.27, 5.111, -4.51], [1.273, 7.665, -4.525], [1.272, 2.551, -4.522], [-1.276, 2.565, -4.512], [1.274, 5.118, -4.506], [-3.837, 5.112, -4.511], [-1.279, 7.658, -4.516], [3.831, 5.111, -4.508], [5.107, 5.109, -3.595], [0.004, 2.562, -3.603], [-2.562, 2.557, -3.604], [-2.556, 5.109, -3.6], [2.55, 2.554, -3.607], [2.556, 5.111, -3.597], [0.005, 5.109, -3.594], [-0.0, 7.661, -3.608], [0.0, 1.278, -2.71], [0.0, 3.832, -2.71], [-2.555, 3.832, -2.71], [-2.555, 6.387, -2.71], [2.555, 3.832, -2.71], [2.555, 6.387, -2.71], [0.0, 6.387, -2.71], [0.0, 8.942, -2.71], [-3.832, 3.832, -1.807], [1.278, 1.278, -1.807], [3.832, 6.387, -1.807], [-1.278, 3.832, -1.807], [-1.278, 6.387, -1.807], [3.832, 3.832, -1.807], [1.278, 3.832, -1.807], [1.278, 6.387, -1.807], [-3.832, 5.11, -0.903], [1.278, 2.555, -0.903], [-1.278, 2.555, -0.903], [-1.278, 5.11, -0.903], [-1.278, 7.665, -0.903], [3.832, 5.11, -0.903], [1.278, 5.11, -0.903], [1.278, 7.665, -0.903], [-2.555, 2.555, 0.0], [-2.555, 5.11, 0.0], [5.11, 5.11, 0.0], [0.0, 2.555, 0.0], [0.0, 5.11, 0.0], [0.0, 7.665, 0.0], [2.555, 2.555, 0.0], [2.555, 5.11, 0.0], [-2.555, 3.832, 0.903], [-2.555, 6.387, 0.903], [0.0, 1.278, 0.903], [0.0, 3.832, 0.903], [0.0, 6.387, 0.903], [0.0, 8.942, 0.903], [2.555, 3.832, 0.903], [2.555, 6.387, 0.903], [3.832, 6.387, 1.807], [-1.278, 3.832, 1.807], [-3.832, 3.832, 1.807], [1.278, 1.278, 1.807], [1.278, 3.832, 1.807], [1.278, 6.387, 1.807], [-1.278, 6.387, 1.807], [3.832, 3.832, 1.807], [-1.278, 2.555, 2.71], [-1.278, 5.11, 2.71], [-3.832, 5.11, 2.71], [1.278, 2.555, 2.71], [1.278, 5.11, 2.71], [1.278, 7.665, 2.71], [-1.278, 7.665, 2.71], [3.832, 5.11, 2.71], [5.107, 5.099, 3.607], [-0.01, 2.561, 3.605], [2.558, 7.66, 3.594], [-2.55, 5.1, 3.6], [2.562, 2.551, 3.593], [2.561, 5.112, 3.597], [-0.004, 5.117, 3.609], [0.003, 7.665, 3.615], [-2.55, 6.378, 4.492], [2.552, 3.833, 4.496], [-0.02, 1.264, 4.501], [-0.009, 3.844, 4.512], [2.561, 6.392, 4.508], [-2.557, 3.82, 4.509], [0.011, 6.391, 4.517], [0.004, 8.942, 4.53], [-3.844, 6.372, 5.352], [1.275, 3.825, 5.366], [-1.261, 6.391, 5.395], [-1.284, 8.924, 5.398], [1.296, 6.397, 5.401], [-1.294, 3.842, 5.405], [3.817, 6.378, 5.409], [-3.816, 3.837, 5.422], [1.26, 2.522, 6.224], [-1.274, 7.673, 6.306], [1.291, 5.124, 6.308], [-3.823, 5.133, 6.309], [-1.279, 2.563, 6.336], [-1.296, 5.101, 6.339], [3.808, 5.102, 6.354], [1.308, 7.662, 6.384], [-2.596, 7.465, 7.114], [2.524, 4.892, 7.154], [0.048, 2.52, 7.176], [-2.518, 2.554, 7.188], [-2.576, 5.446, 7.195], [-0.005, 5.128, 7.219], [-5.074, 5.128, 7.25], [-0.028, 7.674, 7.31], [0.33, 3.822, 8.078], [0.024, 1.274, 8.115], [-0.135, 6.386, 8.121], [0.03, 8.985, 8.138], [1.941, 3.678, 8.381], [-2.355, 2.572, 8.605], [-2.266, 6.588, 9.172], [3.743, 4.732, 9.334], [-3.443, 3.921, 9.365], [-0.5, 2.551, 9.476], [0.652, 5.407, 9.554], [1.914, 3.436, 10.746], [-1.399, 4.702, 10.878], [-0.309, 7.732, 10.855], [2.548, 6.793, 10.851], [-4.33, 5.842, 10.899], [3.79, 4.736, 11.96], [-3.423, 3.726, 12.054], [-0.346, 2.699, 12.054], [-2.294, 6.668, 12.063], [0.651, 5.651, 12.098], [-4.417, 5.733, 13.403], [-0.324, 7.763, 13.37], [-1.36, 4.675, 13.441], [2.731, 6.748, 13.352], [1.741, 3.647, 13.322], [-0.309, 2.656, 14.687], [3.75, 4.699, 14.655], [-2.37, 6.749, 14.696], [-3.417, 3.662, 14.698], [0.722, 5.702, 14.685], [-4.421, 5.715, 15.955], [-0.337, 7.746, 15.943], [-1.357, 4.701, 15.976], [2.761, 6.752, 15.936], [1.726, 3.672, 15.93], [-0.319, 2.665, 17.31], [3.762, 4.684, 17.298], [-2.382, 6.731, 17.318], [-3.406, 3.663, 17.319], [0.709, 5.718, 17.309], [-4.453, 5.719, 18.981], [-0.336, 7.733, 19.002], [-1.351, 4.698, 18.991], [2.76, 6.746, 18.988], [1.738, 3.684, 18.974]]}, "structure_relaxed_in_r2scan": {"lattice_angstrom": [[5.11, 5.11, 0.0], [-5.11, 5.11, 0.0], [-1.466, -3.128, 32.552]], "species": ["Cu", "Cu", "Cu", "Cu", "Cu", "Cu", "Cu", "Cu", "Cu", "Cu", "Ti", "Ti", "Ti", "Ti", "Ti", "B", "N", "N", "N", "N", "N", "B", "B", "B", "B", "B", "B", "B", "B", "N", "N", "N", "N", "N", "N", "N", "N", "B", "B", "B", "B", "B", "B", "B", "B", "N", "N", "N", "N", "N", "N", "N", "N", "B", "B", "B", "B", "B", "B", "B", "B", "N", "N", "N", "N", "N", "N", "N", "N", "B", "B", "B", "B", "B", "B", "B", "B", "N", "N", "N", "N", "N", "N", "N", "N", "B", "B", "B", "B", "B", "B", "B", "B", "N", "N", "N", "N", "N", "N", "N", "N", "B", "B", "B", "B", "B", "B", "B", "B", "N", "N", "N", "N", "N", "N", "N", "N", "B", "B", "B", "B", "B", "B", "B", "B", "N", "N", "N", "N", "N", "N", "N", "N", "B", "B", "B", "B", "B", "B", "B", "B", "N", "N", "N", "N", "N", "N", "N", "N", "B", "B", "B", "B", "B", "B", "B", "B", "N", "N", "N", "N", "B", "N", "Ti", "Ti", "Ti", "Ti", "Ti", "Cu", "Cu", "Cu", "Cu", "Cu", "Cu", "Cu", "Cu", "Cu", "Cu", "Ti", "Ti", "Ti", "Ti", "Ti", "Cu", "Cu", "Cu", "Cu", "Cu", "Cu", "Cu", "Cu", "Cu", "Cu", "Ti", "Ti", "Ti", "Ti", "Ti", "Ti", "Ti", "Ti", "Ti", "Ti"], "cartesian_positions_angstrom": [[4.093, 4.652, -12.15], [0.115, 2.642, -12.147], [-2.019, 6.749, -12.151], [1.168, 5.83, -12.121], [-2.883, 3.7, -12.114], [0.052, 7.837, -10.958], [-0.686, 4.793, -10.898], [3.213, 6.614, -10.92], [2.066, 3.82, -10.919], [-4.265, 5.546, -10.846], [-2.152, 6.778, -9.573], [-2.895, 3.606, -9.538], [0.051, 2.649, -9.504], [1.221, 5.697, -9.197], [3.972, 4.592, -9.17], [-0.795, 5.002, -8.779], [-2.239, 5.129, -8.448], [1.3, 7.594, -8.177], [-1.292, 7.841, -8.152], [1.296, 2.512, -8.118], [-1.255, 2.527, -8.133], [0.001, 7.685, -7.326], [2.569, 7.619, -7.283], [2.552, 2.616, -7.269], [0.016, 2.522, -7.229], [0.235, 5.102, -7.222], [2.47, 5.113, -7.214], [4.842, 5.093, -7.163], [-2.494, 5.12, -7.062], [0.002, 6.391, -6.356], [0.026, 3.832, -6.329], [-2.55, 3.837, -6.322], [0.007, 8.95, -6.333], [-2.552, 6.391, -6.313], [2.532, 3.84, -6.3], [2.552, 6.391, -6.309], [-0.015, 1.246, -6.324], [1.275, 6.402, -5.426], [-1.252, 3.84, -5.417], [-1.253, 6.387, -5.422], [1.267, 8.949, -5.417], [1.278, 3.826, -5.405], [-3.845, 6.377, -5.411], [-1.292, 8.933, -5.42], [3.814, 6.387, -5.412], [-1.271, 5.113, -4.512], [1.276, 7.673, -4.518], [1.27, 2.546, -4.509], [-1.276, 2.561, -4.52], [1.278, 5.115, -4.51], [-3.836, 5.11, -4.513], [-1.274, 7.66, -4.516], [3.831, 5.106, -4.516], [5.104, 5.109, -3.611], [-0.003, 2.553, -3.61], [-2.555, 2.558, -3.614], [-2.557, 5.11, -3.613], [2.553, 2.55, -3.614], [2.556, 5.111, -3.613], [0.007, 5.112, -3.613], [0.003, 7.666, -3.614], [0.0, 1.278, -2.71], [0.0, 3.832, -2.71], [-2.555, 3.832, -2.71], [-2.555, 6.387, -2.71], [2.555, 3.832, -2.71], [2.555, 6.387, -2.71], [0.0, 6.387, -2.71], [0.0, 8.942, -2.71], [-3.832, 3.832, -1.807], [1.278, 1.278, -1.807], [3.832, 6.387, -1.807], [-1.278, 3.832, -1.807], [-1.278, 6.387, -1.807], [3.832, 3.832, -1.807], [1.278, 3.832, -1.807], [1.278, 6.387, -1.807], [-3.832, 5.11, -0.903], [1.278, 2.555, -0.903], [-1.278, 2.555, -0.903], [-1.278, 5.11, -0.903], [-1.278, 7.665, -0.903], [3.832, 5.11, -0.903], [1.278, 5.11, -0.903], [1.278, 7.665, -0.903], [-2.555, 2.555, 0.0], [-2.555, 5.11, 0.0], [5.11, 5.11, 0.0], [0.0, 2.555, 0.0], [0.0, 5.11, 0.0], [0.0, 7.665, 0.0], [2.555, 2.555, 0.0], [2.555, 5.11, 0.0], [-2.555, 3.832, 0.903], [-2.555, 6.387, 0.903], [0.0, 1.278, 0.903], [0.0, 3.832, 0.903], [0.0, 6.387, 0.903], [0.0, 8.942, 0.903], [2.555, 3.832, 0.903], [2.555, 6.387, 0.903], [3.832, 6.387, 1.807], [-1.278, 3.832, 1.807], [-3.832, 3.832, 1.807], [1.278, 1.278, 1.807], [1.278, 3.832, 1.807], [1.278, 6.387, 1.807], [-1.278, 6.387, 1.807], [3.832, 3.832, 1.807], [-1.278, 2.555, 2.71], [-1.278, 5.11, 2.71], [-3.832, 5.11, 2.71], [1.278, 2.555, 2.71], [1.278, 5.11, 2.71], [1.278, 7.665, 2.71], [-1.278, 7.665, 2.71], [3.832, 5.11, 2.71], [5.106, 5.105, 3.613], [-0.009, 2.555, 3.609], [2.556, 7.668, 3.612], [-2.552, 5.107, 3.608], [2.56, 2.551, 3.605], [2.557, 5.113, 3.608], [-0.0, 5.115, 3.611], [0.003, 7.665, 3.618], [-2.547, 6.38, 4.5], [2.557, 3.835, 4.502], [-0.018, 1.268, 4.509], [-0.01, 3.84, 4.51], [2.559, 6.394, 4.518], [-2.557, 3.83, 4.519], [0.01, 6.392, 4.527], [0.004, 8.942, 4.532], [-3.84, 6.377, 5.374], [1.27, 3.817, 5.378], [-1.267, 6.394, 5.422], [-1.278, 8.927, 5.419], [1.298, 6.392, 5.425], [-1.293, 3.846, 5.424], [3.817, 6.383, 5.43], [-3.818, 3.841, 5.442], [1.273, 2.531, 6.241], [-1.28, 7.677, 6.32], [1.285, 5.116, 6.31], [-3.817, 5.135, 6.306], [-1.275, 2.576, 6.339], [-1.291, 5.101, 6.341], [3.806, 5.107, 6.366], [1.304, 7.654, 6.369], [-2.59, 7.555, 7.143], [2.518, 4.85, 7.142], [0.056, 2.526, 7.191], [-2.524, 2.558, 7.21], [-2.576, 5.356, 7.216], [-0.009, 5.127, 7.234], [-5.059, 5.126, 7.266], [-0.014, 7.667, 7.314], [0.337, 3.83, 8.11], [0.046, 1.295, 8.095], [-0.125, 6.374, 8.111], [0.066, 8.98, 8.116], [1.926, 3.747, 8.404], [-2.399, 2.422, 8.619], [-2.281, 6.536, 9.2], [3.869, 4.572, 9.437], [-3.418, 3.842, 9.374], [-0.519, 2.468, 9.486], [0.523, 5.418, 9.61], [1.915, 3.436, 10.763], [-1.454, 4.646, 10.926], [-0.365, 7.696, 10.909], [2.534, 6.728, 10.885], [-4.338, 5.758, 10.938], [3.784, 4.708, 12.046], [-3.463, 3.66, 12.092], [-0.342, 2.661, 12.084], [-2.325, 6.641, 12.109], [0.615, 5.617, 12.154], [-4.422, 5.688, 13.474], [-0.35, 7.719, 13.467], [-1.397, 4.632, 13.502], [2.709, 6.701, 13.419], [1.723, 3.603, 13.396], [-0.329, 2.611, 14.751], [3.732, 4.662, 14.736], [-2.386, 6.703, 14.771], [-3.434, 3.613, 14.772], [0.691, 5.656, 14.759], [-4.435, 5.662, 16.026], [-0.355, 7.708, 16.027], [-1.373, 4.655, 16.042], [2.735, 6.707, 16.007], [1.709, 3.628, 15.996], [-0.332, 2.623, 17.387], [3.738, 4.646, 17.377], [-2.401, 6.686, 17.4], [-3.419, 3.617, 17.411], [0.691, 5.678, 17.396], [-4.478, 5.679, 19.03], [-0.37, 7.693, 19.047], [-1.369, 4.655, 19.029], [2.757, 6.697, 19.04], [1.727, 3.638, 19.025]]}}], "notes_on_the_results": {"notes": ["the search could add or remove atoms at the chemical potentials given, as if from a reservoir, and the interface energy includes what that gained; had the two crystals been their only source, with pure elements left over, the same cells would give 3.12 J/m², or less if those elements reacted in turn"]}, "run_times": ["structure search with the learned potential PET-MAD (203 atoms): 1,843 s on 16 vCPUs (AMD EPYC).", "r²SCAN relaxation in our DFT code (203 atoms): 603 s on 16 vCPUs (AMD EPYC).", "r²SCAN single point in our DFT code (203 atoms): 1,204 s on 16 vCPUs (Intel Xeon)."]}